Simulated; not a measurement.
{"formula": "ScVZn4", "space_group": "F-43m", "property": "plasma frequency and Fermi velocity", "method": {"name": "r²SCAN", "program": "The DFT code and BoltzTraP2 26.3.1", "known_error": "In our tests on 28 metals, its plasma frequencies missed the measured ones by 13% in the median and were mostly too high, most of all in the magnets Fe and FeSn, at 1.7 and 2.6 times the measured."}, "notes": ["BoltzTraP2 interpolated the bands from 511 irreducible k-points. The sums over the Fermi surface are at 300 K, without spin–orbit coupling. The plasma frequency is Drude's, unscreened. All electrons are taken to have one mean free path λ, which isn't calculated. Correlations that make electrons heavier are left out.", "These are the figures of the magnetic order that is given, and can change much with that order.", "The remaining notes are on the crystal's structure and ground state.", "r²SCAN can give a metal moments that are too large, or that the real one lacks, and can choose the wrong order."], "structure": {"cell": {"a": 7.162}, "sites": [["Sc", "4a", 0, 0, 0], ["V", "4c", 0.25, 0.25, 0.25], ["Zn", "16e", 0.6246, 0.6246, 0.6246]], "relaxed_in": "r²SCAN", "starting_structure": "a calculated one from the Alexandria database"}, "values": {"plasma_frequency_eV": 4.24, "rms_fermi_velocity_1e5_m_per_s": 5.75, "resistivity_times_mean_free_path_1e-16_ohm_m2": 16.6, "spin_polarisation_of_current_percent": -61}, "ground_state": {"method": "r²SCAN", "program": "dft", "energy_above_hull_meV_per_atom": 0, "magnetic_order": "ferromagnetic"}, "notes_on_the_results": {"notes": ["The mean plasma frequency is 1.88 eV for the majority spin and 3.80 eV for the minority spin, which add in squares. In these sums the two spins have 0.13 and 0.19 states per eV and atom, with root-mean-square velocities of 4.00 and 6.69 × 10⁵ m/s. With one relaxation time, the current's spin polarisation is 61%, in favour of the minority spin."]}, "run_times": {"this_property": ["r²SCAN single point with band energies, 2 runs (6 atoms, 1,024 k-points, spin-polarised): 18 s (bands at 35 k-points) and 23 s (bands at 84 k-points) on 4 vCPUs (AMD EPYC).", "r²SCAN single point with band energies, 5 runs (6 atoms, 1,024 k-points, spin-polarised): from 13 s (bands at 195 k-points) to 26 s (bands at 511 k-points) on 16 vCPUs (AMD EPYC), summing to 1.7 min.", "BoltzTraP2, band interpolation and Boltzmann transport, 4 runs (6 atoms, 8 bands): from 10 s (35 irreducible k-points) to 14 s (511 irreducible k-points) on 4 vCPUs (AMD EPYC), summing to 49 s.", "Together these used 33 vCPU-minutes."]}}